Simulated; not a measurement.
{"formula": "MgNi2(PO4)2", "space_group": "C2/c", "property": "orbital make-up of the electronic states", "method": {"name": "r²SCAN+U (U = 2.4 eV on Ni), with Löwdin's projections of the states", "program": "our DFT code", "known_error": "In our tests on eleven compounds of Cr to Ni, VASP's U, which acts on other orbitals than our DFT code's, gave the d states 1 to 9 points more of the valence edge, in one made the lowest empty state another band's, and moved the d states' centre up by up to 0.4 eV and the anion's p down by up to 0.6 in the five where those were compared, while another choice of orbitals often changes a share by 10 to 60% of itself."}, "notes": ["Our DFT code projects the states on free atoms' orbitals, made orthogonal by Löwdin's method, and our own script averages over energy, so counts and shares are approximate.", "A shell's centre is the mean energy of the middle 80% of its filled states, over all its element's atoms, and its marks are the means around their 10% and 90% points. Its count includes its share of the bonds, so a formally empty shell has one too.", "What a shell has below the lowest energy that is counted, as in the 2s bands of N, O and F, is left out, so its count can be short.", "Energies are from the valence-band top, and states are counted down to −12 eV. A shell may have gaps between its marks, so its centre is a mean and needn't be a level. Weight in a distant band can pull a mark far out, and the centre too.", "The U lowers the filled states of the shell that it acts on and raises the empty ones, so these figures depend on its size.", "The shares of the highest filled and the lowest empty state are means over any states that are degenerate with them. Those within 0.3 eV can differ, since a flatter band nearby can outweigh that state.", "The rest of the states lies in shells that aren't named, such as most elements' outer s, or in no orbital, as between the atoms. Most metals' empty p shells aren't projected on, so their neighbours' counts and shares take in part of that weight.", "The remaining notes are on the crystal's structure and ground state.", "In our tests on oxides of divalent Mn or Ni, the gap in r²SCAN with a U was mostly too narrow, by up to 1.8 eV.", "r²SCAN+U can choose the wrong magnetic order, or give one to a crystal that really has none."], "caution": "The crystal's structure or ground state is in some doubt; see the notes after the results.", "structure": {"cell": {"a": 15.825, "b": 4.767, "c": 16.877, "beta": 117.7}, "sites": [["Mg", "8f", 0.1686, 0.1596, 0.1605], ["Ni", "4c", 0.25, 0.25, 0], ["Ni", "4e", 0, 0.099, 0.25], ["Ni", "8f", 0.0902, 0.1932, 0.4623], ["P", "8f", 0.0234, 0.3005, 0.6168], ["P", "8f", 0.218, 0.2168, 0.3677], ["O", "8f", 0.0398, 0.3775, 0.1204], ["O", "8f", 0.065, 0.1685, 0.7098], ["O", "8f", 0.0846, 0.2445, 0.9407], ["O", "8f", 0.0784, 0.1546, 0.5732], ["O", "8f", 0.1148, 0.2245, 0.3544], ["O", "8f", 0.2255, 0.3336, 0.2868], ["O", "8f", 0.2249, 0.0943, 0.5499], ["O", "8f", 0.2402, 0.4191, 0.1092]], "relaxed_in": "r²SCAN+U (U = 2.4 eV on Ni)", "starting_structure": "a calculated one from the Materials Project"}, "values": {"filled_shells": {"Ni 3d": {"electrons_per_atom": 8.2, "centre_eV": -2.66, "lower_mark_eV": -5.3, "upper_mark_eV": -0.9}, "P 3p": {"electrons_per_atom": 1.0, "centre_eV": -5.49, "lower_mark_eV": -6.7, "upper_mark_eV": -2.6}, "O 2p": {"electrons_per_atom": 5.1, "centre_eV": -3.28, "lower_mark_eV": -6.8, "upper_mark_eV": -0.7}}, "shares_within_0.3_eV_of_the_valence_band_top_percent": {"O 2p": 73, "Ni 3d": 24, "the rest": 2}, "shares_within_0.3_eV_of_the_conduction_band_bottom_percent": {"Ni 3d": 87, "O 2p": 7, "P 3p": 1, "the rest": 5}, "shares_of_the_highest_filled_state_percent": {"O 2p": 76, "Ni 3d": 22, "the rest": 2}, "shares_of_the_lowest_empty_state_percent": {"Ni 3d": 89, "O 2p": 5, "P 3p": 1, "the rest": 5}}, "ground_state": {"method": "r²SCAN+U", "program": "our DFT code", "energy_above_hull_meV_per_atom": 37, "magnetic_order": "antiferromagnetic"}, "notes_on_the_results": {"notes": ["The remaining notes are on the crystal's structure and ground state.", "The crystal's relaxation moved far from the starting structure.", "The electrons with a U may settle in several states, and this is the lowest that a search found in this cell."]}, "run_times": {"this_property": ["Our DFT code, r²SCAN+U single point with density of states (104 atoms, 36 k-points, 168-point k-mesh for the density of states, spin-polarised): 32 min on 32 vCPUs (Intel Xeon)."]}}